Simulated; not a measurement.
{"property": "core-level binding energies and their shifts (XPS)", "surface": "bare hexagonal La₂O₃(0001)", "species": "HfCl4 (hafnium tetrachloride), adsorbed whole. Its Hf is bonded to 1 O of the surface; 2 of its Cl are each bonded to 1 La of the surface; 1 of its Cl is bonded to 2 La of the surface. Within the slab 1 La–O bond formed.", "structure_from": "r²SCAN+rVV10 in our DFT code relaxed it, after a search with a learned potential. It's the lowest structure found in which the adsorbate stays whole, and its reactions, which may lead lower, weren't searched for. In that functional it lies at -2.90 eV from the clean slab and the free adsorbate.", "series": ["Core levels after adsorption of compounds of Hf on bare hexagonal La₂O₃(0001), changing the ligands", "Core levels after adsorption of the compounds MCl4 on bare hexagonal La₂O₃(0001), changing the central atom M", "Core levels after adsorption of HfCl4 on bare oxides, changing the oxide", "Core levels after adsorption of HfCl4 on hexagonal La₂O₃(0001), changing how the surface is ended"], "slab": "The slab was cut from the bulk crystal, with 2 layers of five planes, of which the lowest is held. Its back is bare and relaxed. Here its cell has 54 O, 36 La, Hf and 4 Cl in all, on 1.20 nm², which makes 0.83 of the added species per nm².", "definition": "A binding energy is the energy that takes one electron out of that atom's core shell, with the other electrons relaxed and the nuclei held, as in the main line of an X-ray photoelectron spectrum (XPS). It counts from the clean face's vacuum level, with the substrate's own lines held where they are on the clean face, as spectra are aligned in practice. A measured spectrum counts from the sample's Fermi level, and so lies several eV lower, so it's the distances between the lines here, the substrate's included, that compare with one. A shift is this line less the other, so that a positive one is a higher binding energy. Its initial-state part is the change in the depth of the shell's Kohn–Sham level without a hole, and its final-state part is the rest, which is negative where the hole is better screened. Satellites, multiplets and vibrations are left out.", "method": "Plane-wave PAW DFT in VASP 6.6.1, in r²SCAN, HSE06 and PBEsol, all on that one structure, with a cutoff of 450 eV, real-space projectors, Gaussian smearing of 0.05 eV, the Γ point, and the Coulomb kernel cut off across the vacuum. The PAW files are O, La, Hf_sv_GW and Cl_GW. Each energy is the difference of two self-consistent total energies, with and without the hole (ΔSCF). The hole is spherical and has no spin, and the rest of the core is frozen. The runs have no spin. The electron leaves the slab. Our own classical correction turns the thin slab, with a hole in every cell, into a thick solid with one hole. It treats the hole as a charge in a layered dielectric (after Komsa and Pasquarello, Phys. Rev. Lett. 110, 095505, 2013), whose permittivity is the slab's own answer to a field in r²SCAN. With a hole the bands' fillings are held, with few or no empty bands, so VASP's warnings of too few bands and of their order are expected. The energy is minimised until a step gains under 3 meV, or for at most 16 steps (twice, if those still gain over 30), in PBEsol from the ground state's orbitals, and then in each other functional from the last one's. That aims at the state which grows out of the ground state, though where the hole pulls an empty level down, electrons can drift into it. Charges are Bader's, from critic2, and count the hole's own. They're only a rough guide to a shift, since a hole makes its atom's basin swell, and the border between two atoms of one element moves easily. So a species' gain of Bader electrons overstates what the hole draws from the slab, most of all where its atom is bonded to the surface. A bond here is a distance within about 0.4 Å of the sum of two covalent radii.", "scale": "The calculation gives only differences, so each functional is made to match one measured line of each element, which no shift depends on: Hf 4f7/2 at 14.2 eV from the Fermi level in hafnium (as given by the X-Ray Data Booklet), with HSE06 made to match r²SCAN on HfCl4 gas instead; Cl 2p3/2 at 207.39 eV in HCl gas (as given by Beach, 1985); O 1s at 539.9 eV in H2O gas (as given by Ozaki et al., 2016). ", "known_errors": "Our lab check was on OH, water and small molecules on oxides, half of them on TiO₂. r²SCAN missed 14 measured shifts between two lines of one element in one sample by 0.30 eV on average, or 11% of their mean size (HSE06 by 0.31 eV and PBEsol by 0.29 eV), and by 1.1 at most, and had the right sign in 14 of the 14 of 0.2 eV or more. It missed 4 distances between lines of unlike elements by 0.34 eV on average, or 0.16% (HSE06 by 0.26 eV and PBEsol by 0.53 eV), and by 0.5 at most. That met our own marks. It had no case like this one, with such a species on this sort of substrate, so these values' errors may be larger. A transition metal's own line in a compound is less sure: r²SCAN missed 6 measured shifts of Ti, Cr, Fe and Co between gases by 0.45 eV on average, or 18% (HSE06 by 0.30 eV). The scale of Hf is set in a metallic crystal, and carries over to other materials less well. On such scales r²SCAN's binding energies of gases were off from measurements by -0.1 to +0.1 eV for Sn, -1.2 to -0.3 eV for Ti, -1.1 to -0.3 eV for Cr, +0.3 to +0.4 eV for Fe and +0.2 to +0.9 eV for Co (at most 0.3%), and no other element was tested. A distance between such a line and another element's has that error too, and shifts between like compounds should be surer. On the molecules by which we chose the PAW files, r²SCAN's shifts differed on average from those of all-electron PySCF, whose whole core relaxes, by 0.04 eV for Hf (2%; 3 molecules; 0.25 eV in the final-state part alone), 0.09 eV for Cl (3%; 7 molecules; 0.03 eV in the final-state part alone) and 0.03 eV for O (2%; 8 molecules; 0.05 eV in the final-state part alone). In tests on a few insulators and semiconductors, a line moved by 0.03 eV on average and 0.16 at most with the holes twice as far apart, at the same coverage (21 holes, in PBEsol); by 0.03 eV on average and 0.10 at most with a thicker slab (9 holes, in PBEsol); by 0.01 eV on average and 0.08 at most with a finer k-mesh (15 holes, in PBEsol); by 0.03 eV on average and 0.13 at most with a cutoff of 600 eV and exact projectors (9 holes, in r²SCAN). Between our thin slabs of one compound, the distance of the substrate's own lines from each other varies by up to about 0.4 eV (0.7 in SrTiO₃). No shift of a surface species from a free molecule was checked against measurements, and such a one also has the error of the face's vacuum level. The lines are for this coverage, and include the field of the species in the other cells. In three PBEsol tests outside metals, a quarter of the coverage moved a line by 0.14 to 0.37 eV, or 14 to 27% of the species' change to the vacuum level. A line also depends on its structure: bonds 0.02 Å shorter moved one molecule's Hf 4f by 0.22 eV.", "not_calculated": "La's line, which charge transfer splits in two.", "substrate": {"about": "Its own lines are of a hole on one atom near the clean slab's middle, which is only 5 Å under its outermost atoms, moved by their initial-state shifts to the mean of that element's atoms there.", "doubt": "The energy of the hole in O was slow to settle, so such a line, and the shifts from it, are less sure.", "binding_energy_eV": {"O 1s": {"r²SCAN": 533.14, "HSE06": 533.09, "PBEsol": 533.43}}, "electronic_permittivity_in_the_slab's_middle_in_r²SCAN": 4.4, "change_of_the_vacuum_level_from_the_clean_face's_in_r²SCAN_eV": 0.98}, "lines": [{"line": "Hf 4f7/2", "atom": "Hf1", "which_is": "Hf in HfCl4, bonded to 4 Cl, and to O of the surface", "atoms_like_it_with_itself": 1, "bond_lengths_ang": {"Cl": [2.37, 2.4, 2.42, 2.54], "surface O": [1.89]}, "height_over_the_clean_face's_outermost_heavy_atom_ang": 2.3, "doubt": "Its energy was slow to settle, as La₂O₃'s is without a hole too, and so is a little less sure.", "binding_energy_eV": {"r²SCAN": 21.59, "HSE06": 21.67, "PBEsol": 21.21}, "shifts": [{"from": "free HfCl4's Hf bonded to 4 Cl", "eV": {"r²SCAN": -2.68, "HSE06": -2.6, "PBEsol": -2.68}, "initial-state_part_in_r²SCAN_eV": -1.57, "final-state_part_in_r²SCAN_eV": -1.11}], "in_r²SCAN": {"bader_charge_without_and_with_the_hole_e": [2.39, 2.43], "species'_gain_of_bader_electrons_with_the_hole": 0.32, "correction_for_the_hole's_images_already_included_eV": 3.19}}, {"line": "Cl 2p3/2", "atom": "Cl2", "which_is": "Cl in HfCl4, bonded to Hf, and to 2 La of the surface", "atoms_like_it_with_itself": 1, "bond_lengths_ang": {"Hf": [2.54], "surface La": [3.2, 3.32]}, "height_over_the_clean_face's_outermost_heavy_atom_ang": 1.9, "doubt": "Its energy was slow to settle, as La₂O₃'s is without a hole too, and so is a little less sure.", "binding_energy_eV": {"r²SCAN": 203.38, "HSE06": 203.42, "PBEsol": 203.37}, "shifts": [{"from": "free HfCl4's Cl bonded to Hf", "eV": {"r²SCAN": -2.75, "HSE06": -2.73, "PBEsol": -2.77}, "initial-state_part_in_r²SCAN_eV": -1.53, "final-state_part_in_r²SCAN_eV": -1.22}], "in_r²SCAN": {"bader_charge_without_and_with_the_hole_e": [-0.73, 0.01], "species'_gain_of_bader_electrons_with_the_hole": 0.14, "correction_for_the_hole's_images_already_included_eV": 3.16}}, {"line": "Cl 2p3/2", "atom": "Cl3", "which_is": "Cl in HfCl4, bonded to Hf, and to La of the surface", "atoms_like_it_with_itself": 2, "bond_lengths_ang": {"Hf": [2.42], "surface La": [3.18]}, "height_over_the_clean_face's_outermost_heavy_atom_ang": 2.6, "doubt": "Its energy was slow to settle, as La₂O₃'s is without a hole too, and so is a little less sure.", "binding_energy_eV": {"r²SCAN": 203.48, "HSE06": 203.53, "PBEsol": 203.45}, "shifts": [{"from": "free HfCl4's Cl bonded to Hf", "eV": {"r²SCAN": -2.65, "HSE06": -2.62, "PBEsol": -2.69}, "initial-state_part_in_r²SCAN_eV": -1.57, "final-state_part_in_r²SCAN_eV": -1.08}], "in_r²SCAN": {"bader_charge_without_and_with_the_hole_e": [-0.67, 0.05], "species'_gain_of_bader_electrons_with_the_hole": 0.15, "range_of_the_like_atoms'_initial-state_shifts_from_this_one_eV": [0.0, 0.21], "correction_for_the_hole's_images_already_included_eV": 3.25}}, {"line": "Cl 2p3/2", "atom": "Cl4", "which_is": "Cl in HfCl4, bonded to Hf", "atoms_like_it_with_itself": 1, "bond_lengths_ang": {"Hf": [2.37]}, "height_over_the_clean_face's_outermost_heavy_atom_ang": 3.3, "doubt": "Its energy was slow to settle, as La₂O₃'s is without a hole too, and so is a little less sure.", "binding_energy_eV": {"r²SCAN": 203.32, "HSE06": 203.37, "PBEsol": 203.28}, "shifts": [{"from": "free HfCl4's Cl bonded to Hf", "eV": {"r²SCAN": -2.81, "HSE06": -2.78, "PBEsol": -2.86}, "initial-state_part_in_r²SCAN_eV": -1.81, "final-state_part_in_r²SCAN_eV": -1.0}], "in_r²SCAN": {"bader_charge_without_and_with_the_hole_e": [-0.66, 0.07], "species'_gain_of_bader_electrons_with_the_hole": 0.16, "correction_for_the_hole's_images_already_included_eV": 3.35}}, {"line": "O 1s", "atom": "O5", "which_is": "surface O bonded to 3 La, and to Hf of the species", "atoms_like_it_with_itself": 1, "bond_lengths_ang": {"La": [2.52, 2.55, 2.68], "species Hf": [1.89]}, "height_over_the_clean_face's_outermost_heavy_atom_ang": 0.4, "doubt": "Its energy was slow to settle, as La₂O₃'s is without a hole too, and so is a little less sure.", "binding_energy_eV": {"r²SCAN": 535.11, "HSE06": 535.15, "PBEsol": 535.21}, "shifts": [{"from": "the substrate's own line", "eV": {"r²SCAN": 1.97, "HSE06": 2.06, "PBEsol": 1.79}, "initial-state_part_in_r²SCAN_eV": 1.57, "final-state_part_in_r²SCAN_eV": 0.4}], "in_r²SCAN": {"bader_charge_without_and_with_the_hole_e": [-1.29, -0.79], "correction_for_the_hole's_images_already_included_eV": 3.05}}, {"line": "O 1s", "atom": "O6", "which_is": "surface O bonded to 4 La", "atoms_like_it_with_itself": 1, "bond_lengths_ang": {"La": [2.31, 2.33, 2.36, 2.71]}, "height_over_the_clean_face's_outermost_heavy_atom_ang": -0.8, "doubt": "Its energy was slow to settle, as La₂O₃'s is without a hole too, and so is a little less sure.", "binding_energy_eV": {"r²SCAN": 533.05, "HSE06": 533.04, "PBEsol": 533.32}, "shifts": [{"from": "the substrate's own line", "eV": {"r²SCAN": -0.09, "HSE06": -0.05, "PBEsol": -0.11}, "initial-state_part_in_r²SCAN_eV": -0.23, "final-state_part_in_r²SCAN_eV": 0.14}], "in_r²SCAN": {"bader_charge_without_and_with_the_hole_e": [-1.36, -0.84], "correction_for_the_hole's_images_already_included_eV": 2.83}}], "agreement_of_the_functionals": {"shifts_whose_sign_they_agree_on": 5, "shifts_whose_sign_they_disagree_on": 0, "other_shifts_within_0.1_eV_of_zero_in_one_or_more": 1, "their_mean_span": "0.10 eV, or 5% of the shifts' mean size"}, "clean_face's_top_atoms'_binding_energies_in_r²SCAN_eV": ["O bonded to 3 La, 0.0 Å deep: 533.11", "O bonded to 6 La, 2.1 Å deep: 532.89"], "structure": {"about": "In Å, with z along the outward normal. The atoms with lines are numbered, and the rest of the species and the slab's nearest atoms follow.", "cell_ang": [[11.786, 0.0, 0.0], [-5.893, 10.207, 0.0], [0.0, 0.0, 24.0]], "atoms": ["Hf1 0.00 0.00 0.00", "Cl2 -2.44 0.56 -0.40", "Cl3 2.31 -0.63 0.27", "Cl4 -0.77 -2.03 0.95", "O5 0.15 -0.11 -1.88", "O6 -3.84 0.02 -3.13", "Cl 0.40 2.34 0.36", "La -5.80 -1.20 -3.02", "La -1.85 -1.19 -3.02", "La -3.73 2.36 -2.87", "La 2.23 -1.15 -2.87", "La 0.16 2.38 -2.88", "La -3.79 0.02 -5.84", "O -3.74 -2.50 -4.45", "O -5.97 1.32 -4.51", "O -1.48 1.21 -4.34", "O 0.11 -2.12 -4.33", "O -7.62 0.00 -2.36", "O 2.03 1.01 -4.34", "O 2.17 3.43 -2.48", "O -1.79 3.48 -2.33"]}, "run_times": ["the ground state of a slab in VASP, in PBEsol and then r²SCAN and then HSE06, with its answer to a field (95 atoms): 7,243 s on 16 vCPUs (Intel Xeon).", "a core hole of a slab in VASP, in PBEsol and then r²SCAN and then HSE06, 6 runs (95 atoms): 1,873 to 3,561 s each on 16 vCPUs (AMD EPYC)."]}